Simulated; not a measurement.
{"formula": "CsKNi(CN)4", "space_group": "C2/c", "property": "infrared spectrum", "method": {"name": "r²SCAN, from the harmonic vibrations at Γ and the Born charges", "program": "dft", "known_error": "In our tests of r²SCAN on 200 measured infrared and Raman lines of 41 crystals, half of the frequencies were within 1.6% and nine in ten within 7%, soft ones worst, but no intensity was compared with a measurement."}, "notes": ["By symmetry, the optical modes are 14Ag + 16Bg, seen in Raman spectra alone; and 16Au + 17Bu, seen in infrared spectra alone.", "Only a few kinds of bond are examined in naming a mode's motion, so it may also stretch others.", "The lines are at their harmonic, transverse frequencies. Stability away from Γ wasn't calculated. Intensities are areas, averaged over directions and for a mole of the formula as it's written. A relative one has the largest as 100, and is null where symmetry forbids the line. Brackets give the direction of the field that is absorbed. Only the main shares of the kinetic energy are given.", "The remaining notes are on the crystal's structure and ground state.", "The gap in r²SCAN is typically 20 to 30% too narrow, by our tests."], "caution": "Some of these results are doubtful; see the notes after them.", "structure": {"cell": {"a": 10.089, "b": 13.838, "c": 7.355, "beta": 123.52}, "sites": [["Cs", "4e", 0, 0.126, 0.25], ["K", "4e", 0, 0.4879, 0.25], ["Ni", "4c", 0.25, 0.25, 0], ["C", "8f", 0.1609, 0.305, 0.7302], ["C", "8f", 0.2299, 0.1318, 0.8731], ["N", "8f", 0.1067, 0.3393, 0.5584], ["N", "8f", 0.2213, 0.0583, 0.7898]], "relaxed_in": "r²SCAN", "starting_structure": "a calculated one from the Open Quantum Materials Database"}, "values": {"infrared_active_lines": 33, "strongest_line_cm-1": 2161, "its_intensity_km_per_mol": 325, "total_intensity_km_per_mol": 1310, "highest_polar_longitudinal_frequency_cm-1": 2168, "lines": [{"frequency_cm-1": 44, "symmetry": "Bg", "relative_intensity": null, "raman_active": true, "kinetic_energy": "Cs 98%"}, {"frequency_cm-1": 48, "symmetry": "Ag", "relative_intensity": null, "raman_active": true, "kinetic_energy": "Cs 96%"}, {"frequency_cm-1": 49, "symmetry": "Bu (⊥ b)", "relative_intensity": 3, "raman_active": false, "kinetic_energy": "Cs 55%, K 20%"}, {"frequency_cm-1": 51, "symmetry": "Au (∥ b)", "relative_intensity": 2, "raman_active": false, "kinetic_energy": "Cs 48%, Ni 17%"}, {"frequency_cm-1": 56, "symmetry": "Bg", "relative_intensity": null, "raman_active": true, "kinetic_energy": "Cs 91%"}, {"frequency_cm-1": 62, "symmetry": "Au (∥ b)", "relative_intensity": 4, "raman_active": false, "kinetic_energy": "Ni 37%, N 29%, C 26%"}, {"frequency_cm-1": 64, "symmetry": "Bu (⊥ b)", "relative_intensity": 0, "raman_active": false, "kinetic_energy": "Ni 36%, C 22%, N 18%"}, {"frequency_cm-1": 65, "symmetry": "Ag", "relative_intensity": null, "raman_active": true, "kinetic_energy": "N 63%, C 18%, K 18%", "motion": "shifts CN groups"}, {"frequency_cm-1": 71, "symmetry": "Bg", "relative_intensity": null, "raman_active": true, "kinetic_energy": "N 60%, C 20%, K 17%", "motion": "shifts CN groups"}, {"frequency_cm-1": 75, "symmetry": "Au (∥ b)", "relative_intensity": 0, "raman_active": false, "kinetic_energy": "Ni 66%, C 23%"}, {"frequency_cm-1": 77, "symmetry": "Bu (⊥ b)", "relative_intensity": 4, "raman_active": false, "kinetic_energy": "Ni 45%, Cs 33%, C 16%"}, {"frequency_cm-1": 82, "symmetry": "Bu (⊥ b)", "relative_intensity": 11, "raman_active": false, "kinetic_energy": "K 56%, N 17%"}, {"frequency_cm-1": 84, "symmetry": "Bg", "relative_intensity": null, "raman_active": true, "kinetic_energy": "K 76%, N 16%"}, {"frequency_cm-1": 98, "symmetry": "Ag", "relative_intensity": null, "raman_active": true, "kinetic_energy": "N 74%, C 23%", "motion": "shifts CN groups"}, {"frequency_cm-1": 106, "symmetry": "Bu (⊥ b)", "relative_intensity": 8, "raman_active": false, "kinetic_energy": "N 50%, K 29%"}, {"frequency_cm-1": 109, "symmetry": "Au (∥ b)", "relative_intensity": 0, "raman_active": false, "kinetic_energy": "N 77%", "motion": "shifts CN groups"}, {"frequency_cm-1": 113, "symmetry": "Bg", "relative_intensity": null, "raman_active": true, "kinetic_energy": "N 68%, C 18%", "motion": "shifts CN groups"}, {"frequency_cm-1": 115, "symmetry": "Ag", "relative_intensity": null, "raman_active": true, "kinetic_energy": "K 74%, N 20%"}, {"frequency_cm-1": 118, "symmetry": "Bu (⊥ b)", "relative_intensity": 37, "raman_active": false, "kinetic_energy": "N 69%, K 15%"}, {"frequency_cm-1": 118, "symmetry": "Au (∥ b)", "relative_intensity": 1, "raman_active": false, "kinetic_energy": "N 58%, K 16%, Ni 16%"}, {"frequency_cm-1": 122, "symmetry": "Bg", "relative_intensity": null, "raman_active": true, "kinetic_energy": "N 78%, C 20%", "motion": "shifts CN groups"}, {"frequency_cm-1": 129, "symmetry": "Bu (⊥ b)", "relative_intensity": 8, "raman_active": false, "kinetic_energy": "N 80%", "motion": "shifts CN groups"}, {"frequency_cm-1": 133, "symmetry": "Ag", "relative_intensity": null, "raman_active": true, "kinetic_energy": "N 74%, C 22%", "motion": "shifts CN groups"}, {"frequency_cm-1": 136, "symmetry": "Bg", "relative_intensity": null, "raman_active": true, "kinetic_energy": "N 76%, C 19%", "motion": "shifts CN groups"}, {"frequency_cm-1": 144, "symmetry": "Bu (⊥ b)", "relative_intensity": 6, "raman_active": false, "kinetic_energy": "N 53%, K 24%"}, {"frequency_cm-1": 146, "symmetry": "Bg", "relative_intensity": null, "raman_active": true, "kinetic_energy": "K 85%"}, {"frequency_cm-1": 147, "symmetry": "Au (∥ b)", "relative_intensity": 0, "raman_active": false, "kinetic_energy": "N 85%", "motion": "shifts CN groups"}, {"frequency_cm-1": 148, "symmetry": "Bu (⊥ b)", "relative_intensity": 5, "raman_active": false, "kinetic_energy": "N 72%", "motion": "shifts CN groups"}, {"frequency_cm-1": 148, "symmetry": "Au (∥ b)", "relative_intensity": 25, "raman_active": false, "kinetic_energy": "K 47%, N 44%"}, {"frequency_cm-1": 169, "symmetry": "Ag", "relative_intensity": null, "raman_active": true, "kinetic_energy": "N 84%", "motion": "shifts CN groups"}, {"frequency_cm-1": 176, "symmetry": "Au (∥ b)", "relative_intensity": 4, "raman_active": false, "kinetic_energy": "N 77%", "motion": "shifts CN groups"}, {"frequency_cm-1": 315, "symmetry": "Bg", "relative_intensity": null, "raman_active": true, "kinetic_energy": "C 73%, N 26%", "motion": "turns CN groups"}, {"frequency_cm-1": 319, "symmetry": "Ag", "relative_intensity": null, "raman_active": true, "kinetic_energy": "C 72%, N 28%", "motion": "turns CN groups"}, {"frequency_cm-1": 323, "symmetry": "Bg", "relative_intensity": null, "raman_active": true, "kinetic_energy": "C 74%, N 26%", "motion": "turns CN groups"}, {"frequency_cm-1": 327, "symmetry": "Ag", "relative_intensity": null, "raman_active": true, "kinetic_energy": "C 78%, N 22%", "motion": "turns CN groups"}, {"frequency_cm-1": 355, "symmetry": "Ag", "relative_intensity": null, "raman_active": true, "kinetic_energy": "C 77%, N 23%", "motion": "turns CN groups"}, {"frequency_cm-1": 357, "symmetry": "Bg", "relative_intensity": null, "raman_active": true, "kinetic_energy": "C 74%, N 26%", "motion": "turns CN groups"}, {"frequency_cm-1": 421, "symmetry": "Bu (⊥ b)", "relative_intensity": 0, "raman_active": false, "kinetic_energy": "C 85%", "motion": "turns CN groups"}, {"frequency_cm-1": 424, "symmetry": "Au (∥ b)", "relative_intensity": 0, "raman_active": false, "kinetic_energy": "C 85%", "motion": "turns CN groups"}, {"frequency_cm-1": 427, "symmetry": "Ag", "relative_intensity": null, "raman_active": true, "kinetic_energy": "N 57%, C 43%", "motion": "shifts CN groups"}, {"frequency_cm-1": 427, "symmetry": "Bg", "relative_intensity": null, "raman_active": true, "kinetic_energy": "N 57%, C 43%", "motion": "shifts CN groups"}, {"frequency_cm-1": 436, "symmetry": "Au (∥ b)", "relative_intensity": 12, "raman_active": false, "kinetic_energy": "C 59%, N 29%"}, {"frequency_cm-1": 437, "symmetry": "Bu (⊥ b)", "relative_intensity": 1, "raman_active": false, "kinetic_energy": "C 58%, N 30%"}, {"frequency_cm-1": 441, "symmetry": "Bg", "relative_intensity": null, "raman_active": true, "kinetic_energy": "N 57%, C 43%", "motion": "shifts CN groups"}, {"frequency_cm-1": 443, "symmetry": "Ag", "relative_intensity": null, "raman_active": true, "kinetic_energy": "N 57%, C 43%", "motion": "shifts CN groups"}, {"frequency_cm-1": 446, "symmetry": "Bu (⊥ b)", "relative_intensity": 10, "raman_active": false, "kinetic_energy": "C 63%, N 28%"}, {"frequency_cm-1": 447, "symmetry": "Au (∥ b)", "relative_intensity": 1, "raman_active": false, "kinetic_energy": "C 63%, N 28%"}, {"frequency_cm-1": 479, "symmetry": "Bu (⊥ b)", "relative_intensity": 0, "raman_active": false, "kinetic_energy": "C 70%, Ni 19%", "motion": "turns CN groups"}, {"frequency_cm-1": 482, "symmetry": "Au (∥ b)", "relative_intensity": 0, "raman_active": false, "kinetic_energy": "C 73%, Ni 19%", "motion": "turns CN groups"}, {"frequency_cm-1": 522, "symmetry": "Bg", "relative_intensity": null, "raman_active": true, "kinetic_energy": "C 91%", "motion": "turns CN groups"}, {"frequency_cm-1": 523, "symmetry": "Ag", "relative_intensity": null, "raman_active": true, "kinetic_energy": "C 91%", "motion": "turns CN groups"}, {"frequency_cm-1": 558, "symmetry": "Bu (⊥ b)", "relative_intensity": 1, "raman_active": false, "kinetic_energy": "C 47%, Ni 39%"}, {"frequency_cm-1": 559, "symmetry": "Au (∥ b)", "relative_intensity": 2, "raman_active": false, "kinetic_energy": "C 47%, Ni 39%"}, {"frequency_cm-1": 565, "symmetry": "Bu (⊥ b)", "relative_intensity": 2, "raman_active": false, "kinetic_energy": "C 47%, Ni 39%"}, {"frequency_cm-1": 566, "symmetry": "Au (∥ b)", "relative_intensity": 2, "raman_active": false, "kinetic_energy": "C 47%, Ni 39%"}, {"frequency_cm-1": 2152, "symmetry": "Bu (⊥ b)", "relative_intensity": 32, "raman_active": false, "kinetic_energy": "C 56%, N 44%", "motion": "stretches C–N"}, {"frequency_cm-1": 2152, "symmetry": "Au (∥ b)", "relative_intensity": 91, "raman_active": false, "kinetic_energy": "C 56%, N 44%", "motion": "stretches C–N"}, {"frequency_cm-1": 2161, "symmetry": "Bu (⊥ b)", "relative_intensity": 100, "raman_active": false, "kinetic_energy": "C 56%, N 44%", "motion": "stretches C–N"}, {"frequency_cm-1": 2162, "symmetry": "Au (∥ b)", "relative_intensity": 27, "raman_active": false, "kinetic_energy": "C 56%, N 44%", "motion": "stretches C–N"}, {"frequency_cm-1": 2171, "symmetry": "Bg", "relative_intensity": null, "raman_active": true, "kinetic_energy": "C 57%, N 43%", "motion": "stretches C–N"}, {"frequency_cm-1": 2171, "symmetry": "Ag", "relative_intensity": null, "raman_active": true, "kinetic_energy": "C 57%, N 43%", "motion": "stretches C–N"}, {"frequency_cm-1": 2193, "symmetry": "Ag", "relative_intensity": null, "raman_active": true, "kinetic_energy": "C 57%, N 43%", "motion": "stretches C–N"}, {"frequency_cm-1": 2194, "symmetry": "Bg", "relative_intensity": null, "raman_active": true, "kinetic_energy": "C 57%, N 43%", "motion": "stretches C–N"}]}, "ground_state": {"method": "r²SCAN", "program": "dft", "energy_above_hull_meV_per_atom": 63, "magnetic_order": "none"}, "notes_on_the_results": {"notes": ["The second strongest line, at 2152 cm⁻¹, is 91% as strong as the strongest, so a small error could make them change places.", "The Born charges, as means over directions and each element's atoms, are 1.30 for Cs, 1.26 for K, −0.35 for Ni, 0.37 for C and −0.92 for N. A line's dipole needn't follow from the mean Born charges, since their principal values run from −0.83 to 0.54 for Ni, from −0.15 to 0.96 for C and from −1.43 to −0.64 for N.", "The remaining notes are on the crystal's structure and ground state.", "The crystal's relaxation began in space group P-1 with 22 atoms in the primitive cell, and ended within 0.03 Å of the higher symmetry of space group C2/c."]}, "run_times": {"this_property": ["r²SCAN DFPT Γ-point phonons, permittivity and Born charges with their ground state (22 atoms, 3×3×3 k-mesh, further k-points of its own for the field's response): 2.0 min on 16 vCPUs (Intel Xeon)."]}}